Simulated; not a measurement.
{"formula": "Si2Se", "space_group": "Cmcm", "property": "point defect", "of": {"defect": "Si vacancy", "site": ["Si", "4c", 0, 0.6048, 0.25]}, "method": {"name": "HSE06 supercell at one k-point, with the atoms held where r²SCAN+rVV10 left them after a search in PBEsol, and corrected for its size", "program": "VASP 6.6.1, with our DFT code for the band gap and the permittivities, and pydefect 0.10.1 for the correction", "known_error": "This sort of defect wasn't checked systematically, but donors' levels deeper than 0.1 eV were 0.3 eV from measured ones on average, and anion vacancies' 0.5 eV; those tests had no host whose gap r²SCAN closes."}, "notes": ["Charges from +2 to −4 were calculated, in a supercell of 54 atoms whose images lie 10.8 Å apart. There, at one mean-value k-point, away from Γ, VASP relaxed 24 defect structures with PBEsol, and then, with r²SCAN+rVV10, the best at each charge that the defect held. A relaxation stops, often at its first step in the second functional, once it is predicted to gain under 4 meV more in the first or 8 meV in the second, and that gain is counted. One that runs out of steps may have up to 50 meV left. The size correction (after Kumagai and Oba) uses a static permittivity of 7.0 to 10.6 by axis, from our DFT code's perturbation theory with r²SCAN. That functional gives this crystal a direct gap of only 0.07 eV, so the permittivity is a rough one, from a coarse k-mesh that avoids the points of high symmetry. Of two sites it is on the one that is lowest at a charge of 0, by 0.53 eV in PBEsol. Its other charges were started only there, and on another site its levels may differ.", "Only the nearest neighbours are listed, so longer bonds may be left out."], "caution": "Some of these results are doubtful; see the notes after them.", "values": {"host_band_gap_eV": 0.5, "stable_charges": [0], "transition_levels": []}, "structure": {"cell": {"a": 3.909, "b": 19.45, "c": 3.606}, "sites": [["Si", "4c", 0, 0.0371, 0.25], ["Si", "4c", 0, 0.6048, 0.25], ["Se", "4c", 0, 0.3201, 0.25]], "relaxed_in": "r²SCAN+rVV10", "starting_structure": "a calculated one from the Alexandria database"}, "ground_state": {"method": "r²SCAN+rVV10", "program": "our DFT code", "energy_above_hull_meV_per_atom": 53, "magnetic_order": "none"}, "notes_on_the_results": {"notes": ["VASP then ran HSE06 on four of the defect's structures and on the perfect cell, with the atoms held. Those are the states that were stable in r²SCAN or might become so, and the hybrid hasn't tested any other charge. The valence-band top is the perfect cell's highest level, moved by r²SCAN's step from its k-point to the true top, and the gap of 0.5 eV is HSE06's by our DFT code.", "The defect is neutral at every Fermi level, with no level found in the gap. No positive state was found to be stable in the gap (though the crossing (+1/0) lies only 0.47 eV inside the valence band). No negative state was found to be stable in the gap (though the crossing (0/−1) lies only 0.34 eV inside the conduction band).", "Counting from the valence-band top, the study from r²SCAN+rVV10's energies, in the same gap, has no level in the gap.", "At a charge of 0, one Se atom nearby moves 1.1 Å towards the site, and then has 2 Si at 2.36 to 2.46 Å, while one other Se atom moves 1.1 Å towards the site, and 4 atoms have between them formed 2 Se–Si bonds of 2.46 Å.", "In r²SCAN+rVV10 the crystal's bands meet or nearly do, so its step to the valence-band top is rough.", "The remaining notes are on the crystal's structure and ground state.", "The ground state's bands, in r²SCAN+rVV10, touch or overlap only slightly, and that functional can close a real gap."]}, "run_times": {"this_property": ["Our DFT code, r²SCAN single point, 2 runs (6 atoms): 5 s (80 k-points) and 9 s (640 k-points) on 4 vCPUs (AMD EPYC).", "Our DFT code, r²SCAN single point with band energies (6 atoms, 320 k-points, bands at 288 k-points): 5 s on 16 vCPUs (AMD EPYC).", "Our DFT code, r²SCAN single point with band energies (6 atoms, 320 k-points, bands at 4 k-points): 6 s on 4 vCPUs (AMD EPYC).", "Our DFT code, HSE06 single point with band energies, 2 runs (6 atoms, 100 k-points): 16 s (bands at 1 k-point) and 37 s (bands at 4 k-points) on 16 vCPUs (AMD EPYC).", "Our DFT code, r²SCAN single point with band energies (6 atoms, 160 k-points, bands at 4 k-points): 11 s on 4 vCPUs (Intel Xeon Platinum 8124M).", "Our DFT code, r²SCAN DFPT permittivity and Born charges with their ground state (6 atoms, 60 k-points): 2.5 min on 4 vCPUs (Intel Xeon 6975P-C).", "Our DFT code, r²SCAN DFPT Γ-point phonons with their ground state (6 atoms, 60 k-points): 5.3 min on 4 vCPUs (Intel Xeon Platinum 8488C).", "pydefect, finite-size charge corrections, 29 runs: 2 to 5 s each on 4 vCPUs, summing to 74 s.", "Its runs, timed or not, include those on the perfect crystal, and the semilocal search for the defect's structures."]}}